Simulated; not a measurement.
{"formula": "DyVO4", "space_group": "I4_1/a", "property": "large polarons", "method": {"name": "r²SCAN, by Fröhlich's model and Feynman's solution of it, from the band masses, the Born charges and the vibrations at Γ", "program": "our DFT code", "known_error": "In our tests on six simple semiconductors and halides, the electrons' coupling lay within 20% of the value that follows from measurements in five (listed by Devreese, arXiv:cond-mat/0004497) and was half of it in CuCl (whose measured phonon we took from memory), and holes, edges of d or f bands and compounds of Pb, Bi or Po weren't tested; none of those tests used our PAW files with 4f in the core."}, "notes": ["With 4f held in the core, the band edges are those of the other electrons, and the real crystal may have a 4f level between them.", "Masses are in electron masses, at the polar phonons' energy from each band edge, and α is the Fröhlich coupling. The model leaves out short-range forces, which can trap a carrier whatever its α.", "Here k is in the reciprocal vectors of the cell that is given.", "The remaining notes are on the crystal's structure and ground state.", "Dy is calculated as trivalent, with its 4f electrons held in the core, so their moment and levels are left out. Its PAW file is pslibrary's, regenerated with an added f projector that was set by agreement with VASP.", "The gap in r²SCAN is usually too narrow, but the 4f levels that are left out, above all Pr's and Tb's, can really lie inside a wide gap, and make the real one narrower still."], "values": {"electron_frohlich_coupling": 4.07, "electron_polaron_binding_meV": 272, "electron_polaron_mass_m_e": 9.1, "hole_frohlich_coupling": 4.01, "hole_polaron_binding_meV": 268, "hole_polaron_mass_m_e": 9.7, "mean_longitudinal_polar_phonon_meV": 63}, "structure": {"origin_choice": 2, "cell": {"a": 5.02, "c": 11.179}, "sites": [["Dy", "4a", 0, 0.25, 0.125], ["V", "4b", 0, 0.25, 0.625], ["O", "16f", 0.145, 0.0039, 0.2945]], "relaxed_in": "r²SCAN", "starting_structure": "a calculated one from the Open Quantum Materials Database"}, "ground_state": {"method": "r²SCAN", "program": "our DFT code", "energy_above_hull_meV_per_atom": 22, "magnetic_order_without_4f_moments": "none"}, "notes_on_the_results": {"notes": ["ε∞ is 4.64 and ε₀ is 15.3, and 1/ε∞ − 1/ε₀, as a mean over directions, is 0.150. The longitudinal polar modes that screen most lie between 29 and 114 meV. One mean stands for them only roughly.", "Electrons, at Γ: the conductivity mass is 2.9, and α uses ⟨√m⟩² = 3.2. Summed over the polar modes, α is 4.07, and with a mean phonon of 63 meV the length √(ħ/2mω) is 4.4 Å. The polaron is bound by 272 meV, and its mass is 9.1. With the band's anisotropy, the coupling is taken to add to the polaron's mass as α = 4.55 would in a round band. By direction and band, the masses run from about 2.1 to 7.9 or more, so one mass stands for them only roughly. So heavy a carrier, with so short a length, may really be a small polaron, which this model doesn't describe. Another valley at a point near k = (0.54, 0.38, 0.01), 0.13 eV further from the gap, is left out.", "Holes, at Γ: the conductivity mass is 2.8, and α uses ⟨√m⟩² = 3.1, over 2 bands. Summed over the polar modes, α is 4.01, and with a mean phonon of 63 meV the length √(ħ/2mω) is 4.4 Å. The polaron is bound by 268 meV, and its mass is 9.7. With the band's anisotropy, the coupling is taken to add to the polaron's mass as α = 4.74 would in a round band. The bands' mixing, which is left out, would make the polaron heavier. By direction and band, the masses run from about 1.1 to 9.3 or more, so one mass stands for them only roughly. So heavy a carrier, with so short a length, may really be a small polaron, which this model doesn't describe. Another valley at a point near k = (0.02, 0.3, 0.88), 0.12 eV further from the gap, is left out.", "The remaining notes are on the crystal's structure and ground state.", "The crystal lies 22 meV per atom above another structure of this formula, a measured one (COD 1526060) in space group I4_1/amd."]}, "run_times": {"this_property": ["Our DFT code, r²SCAN DFPT Γ-point phonons, permittivity and Born charges with their ground state (12 atoms, 75 k-points): 8.7 min on 4 vCPUs (Intel Xeon 6975P-C).", "Our DFT code, r²SCAN single point with band energies, 7 runs (12 atoms, 75 k-points): from 9 s (bands at 15 k-points) to 13 s (bands at 49 k-points) on 4 vCPUs (Intel Xeon), summing to 70 s.", "Together these used 39 vCPU-minutes."]}}